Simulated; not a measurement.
{"formula": "Sr2Cu3AuAs4", "space_group": "P-4m2", "property": "Bader charges", "method": {"name": "r²SCAN, with Bader's analysis of the density", "program": "our DFT code", "known_error": "In our tests on over 100 crystals, our DFT code's and VASP's mean charges of an element differed by 0.01 e in the median, and by about 0.3 e at most, in perchlorates, where our DFT code's match a calculation with all the electrons."}, "notes": ["Sites are numbered by element in the order of the structure's list, and are given only where an element's atoms differ by 0.05 e or more.", "A Bader charge is not an oxidation state: in a salt it's usually smaller, and in an alloy it also counts how the atoms share the space.", "Our own script averages the atoms' charges, and gives any maximum of the density on a bond between two like atoms of a non-metal or metalloid to those atoms.", "Electrons between the atoms, as in an electride, count as an atom's unless the density has a maximum there.", "The values leave out spin–orbit coupling."], "values": {"mean_charges_e": {"Sr": 1.43, "Cu": 0.09, "Au": -0.5, "As": -0.66}, "charges_of_unlike_sites_e": {"Cu1": 0.2, "Cu2": 0.04, "As1": -0.58, "As2": -0.58, "As3": -0.74}, "mean_basin_volumes_Å3": {"Sr": 18.1, "Cu": 14.5, "Au": 22.7, "As": 23.0}}, "structure": {"cell": {"a": 4.377, "c": 10.149}, "sites": [["Sr", "2g", 0, 0.5, 0.2514], ["Cu", "1a", 0, 0, 0], ["Cu", "2g", 0, 0.5, 0.6184], ["Au", "1b", 0.5, 0.5, 0], ["As", "1c", 0.5, 0.5, 0.5], ["As", "1d", 0, 0, 0.5], ["As", "2g", 0, 0.5, 0.858]], "relaxed_in": "r²SCAN", "starting_structure": "a calculated one from the Alexandria database"}, "ground_state": {"method": "r²SCAN", "program": "our DFT code", "energy_above_hull_meV_per_atom": 36, "magnetic_order": "none"}, "run_times": {"this_property": ["Our DFT code, r²SCAN single point with Bader charges (10 atoms, 432 k-points): 39 s on 4 vCPUs (AMD EPYC)."]}}